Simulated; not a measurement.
{"material": "amorphous W₄₀Ni₂₅P₂₅Si₁₀", "nominal_atomic_percent": {"Ni": 25.0, "P": 25.0, "Si": 10.0, "W": 40.0}, "how_its_cells_were_made": "The learned potential PET-MAD-S 1.6 cooled 6 melts of about 100 atoms (starting temperature 2200 to 2500 K) at 24 to 28 K/ps, with its pressure corrected to DFT's, to 45% of their starting temperature, and then to 300 K in a few ps. VASP, in r²SCAN at one k-point, without spin, then relaxed each glass's atoms and volume at 0 K. So fast a quench leaves more disorder than a real glass has, and the composition may really crystallise or unmix.", "cell": "Number 3 of 6. One cell's values scatter about the glass's.", "atoms_in_the_cell": {"Ni": 24, "P": 24, "Si": 10, "W": 39}, "structure": {"method": "A learned potential's quench, relaxed in r²SCAN by VASP.", "cubic_cell_side_angstrom": 11.0, "positions_angstrom": {"Ni": [[6.51, 7.89, 9.63], [8.59, 2.74, 9.43], [2.99, 7.58, 4.33], [5.93, 5.91, 0.13], [4.47, 0.94, 5.34], [5.14, 8.46, 0.69], [9.73, 6.15, 10.24], [4.29, 8.51, 8.28], [2.35, 1.55, 6.52], [3.28, 3.5, 4.89], [6.15, 1.02, 10.14], [8.13, 5.59, 1.14], [8.53, 9.47, 7.85], [3.23, 1.43, 3.24], [9.8, 1.05, 2.35], [2.31, 4.17, 1.21], [9.06, 5.48, 3.54], [9.52, 0.03, 5.62], [10.87, 1.64, 6.85], [7.07, 4.19, 4.84], [7.66, 9.21, 2.6], [4.66, 9.02, 5.74], [3.09, 10.59, 1.48], [10.02, 9.64, 3.5]], "P": [[5.37, 3.03, 5.67], [8.08, 0.4, 9.12], [2.35, 2.73, 10.52], [7.01, 7.49, 1.38], [8.34, 0.07, 3.67], [1.33, 10.72, 10.95], [4.36, 7.05, 10.13], [0.8, 10.7, 2.72], [8.69, 7.89, 9.39], [0.53, 5.42, 9.14], [6.05, 10.99, 6.69], [4.59, 4.32, 1.44], [0.75, 10.75, 6.12], [3.76, 10.43, 9.25], [9.04, 2.52, 0.69], [2.04, 3.24, 3.19], [8.18, 6.02, 7.05], [5.28, 10.65, 0.68], [1.11, 8.45, 8.67], [10.8, 2.04, 8.88], [3.67, 8.84, 2.59], [9.52, 8.81, 5.93], [10.29, 5.35, 1.33], [5.8, 3.03, 9.09]], "Si": [[8.56, 1.66, 7.16], [10.49, 5.27, 5.25], [8.37, 7.51, 4.05], [4.02, 6.94, 6.52], [9.35, 10.06, 1.37], [1.01, 3.39, 5.86], [7.79, 4.97, 9.83], [6.39, 8.47, 7.42], [4.09, 5.56, 4.32], [3.53, 10.62, 6.96]], "W": [[5.28, 10.67, 3.29], [1.41, 5.7, 3.24], [7.08, 1.44, 5.09], [7.22, 3.84, 7.29], [0.06, 3.58, 10.75], [0.77, 1.42, 4.31], [1.95, 8.61, 6.46], [1.42, 10.9, 8.54], [5.64, 7.87, 3.47], [3.74, 1.77, 8.81], [9.84, 7.61, 1.78], [1.29, 8.42, 2.25], [9.96, 4.16, 7.57], [0.26, 7.62, 4.67], [7.23, 9.44, 5.25], [1.28, 1.63, 1.42], [10.75, 3.52, 2.67], [4.27, 1.91, 0.87], [2.58, 10.24, 4.41], [1.27, 6.4, 0.36], [4.12, 4.28, 7.26], [1.74, 3.49, 8.28], [7.52, 9.83, 10.77], [8.0, 3.23, 2.76], [10.35, 6.98, 7.62], [7.07, 0.88, 1.76], [6.26, 5.4, 2.8], [10.11, 0.59, 10.62], [6.34, 6.55, 5.59], [9.47, 2.95, 5.01], [10.61, 8.85, 10.52], [5.44, 2.71, 3.23], [4.02, 4.45, 10.08], [3.55, 6.55, 1.72], [5.79, 5.92, 8.28], [2.59, 6.43, 8.6], [6.65, 3.32, 0.45], [2.55, 8.69, 10.56], [1.89, 5.69, 6.0]]}}, "density": {"method": "The volume that VASP's r²SCAN gave after the learned potential's quench.", "known_error": "Against 31 measured amorphous metals it was 3% high on average, and its root-mean-square error in a change was 9%.", "g_per_cm3": 12.0}, "resistivity": {"method": "Calculated by the Kubo–Greenwood formula, in r²SCAN without spin, by our plane-wave PAW DFT code, at 500 eV on a shifted 3×3×3 mesh. The formula's delta function is broadened to a half-width of 0.1 eV at 1/e of its height. The conductivity is averaged over the axes. The structure is VASP's relaxed one, with no thermal motion, so the temperature enters only by the Fermi function. Spin–orbit coupling, localisation beyond the cell, and a real sample's impurities, voids and surfaces are left out.", "known_error": "It narrowly missed our bar on 93 measured amorphous metals with under 40% of Mn, Fe and Co. It was about 10% low on average, and the root-mean-square error of the logarithm was 26% (32% among films), against 53% for one constant. By a split made afterwards, the 71 that are based on transition metals give 21% against 28%, with 83% of clearly different pairs in the right order, where our bar is 85%. All ten that measure over 300 µΩ cm came out at 0.4 to 0.7 of that. Only one of the 93 held nitrogen, and none was a boride or phosphide of an early transition metal.", "cautions": ["Some of these results are doubtful; see the notes after them."], "at_300_k_microohm_cm": 215.0, "at_other_broadenings_microohm_cm": {"0.05 eV": 256.0, "0.2 eV": 205.0, "0.4 eV": 197.0}, "notes_on_the_results": {"cautions": ["In this cell, the program found no broadening at which the conductivity is level at 300 K.", "The ten checked alloys that were calculated at over 200 µΩ cm came out at 0.5 to 1.4 of their measured values, and mostly too low."]}}, "density_of_states": {"method": "Our sums over the same levels, in r²SCAN without spin, by our plane-wave PAW DFT code, each broadened by exp(−x²/s²) with s = 0.15 eV, and counting both spins.", "known_error": "It wasn't checked against measurements. A measured Sommerfeld coefficient is larger than the bare one, by the electrons' coupling to vibrations and spins.", "at_the_fermi_level_per_ev_and_atom": 0.48}, "run_times": ["r²SCAN ground state and Kubo–Greenwood sums in our DFT code (97 atoms): 206 s on 16 vCPUs (AMD EPYC)."]}